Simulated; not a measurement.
{"formula": "Ag8GeS6", "space_group": "Pna2_1", "property": "the gap in a hybrid whose exact exchange follows the crystal's screening at every distance", "method": {"name": "a range-separated dielectric-dependent hybrid, starting from the crystal as relaxed in r²SCAN", "program": "dft", "run_in": "DD-RSH-CAM with spin–orbit coupling", "in_general": "DD-RSH-CAM (Chen et al., 2018, Phys. Rev. Materials 2, 073803) has full exact exchange at short range, and at long range a share 1/ε∞, by r²SCAN. Elements beyond Ni bring spin–orbit coupling, except beside some lanthanides. Zero-point motion is omitted. On 37 semiconductors without O or Cu, at measured cells, its mean error was 0.16 eV, and plain HSE06's 0.22. Many oxides' gaps are 0.5 to 1 eV too wide. The DFT code gives the permittivity, the screening and the levels. Our own scripts fit the range, and find the band edges, taking levels between the k-mesh's points from a like hybrid of shorter range."}, "notes": ["The DFT code calculated the crystal as relaxed in r²SCAN, with no atom moved, and made its orbitals self-consistent in the dielectric-dependent hybrid DD-RSH-CAM. Here its share of exact exchange falls from 100% at short range to 12.5% at long range, and the rest is PBE's. The share is half way down when two electrons are 0.36 Å apart."], "values": {"band_gap_by_DD-RSH-CAM_in_eV": 1.75, "excess_of_the_least_direct_gap_over_the_band_gap_by_DD-RSH-CAM_in_eV": 0, "electronic_permittivity_by_r²SCAN": 7.97, "inverse_range_of_the_screening_in_Å⁻¹": 1.31}, "structure": {"cell": {"a": 15.187, "b": 7.489, "c": 10.618}, "sites": [["Ag", "4a", 0.0137, 0.0175, 0], ["Ag", "4a", 0.059, 0.2337, 0.2236], ["Ag", "4a", 0.0683, 0.5725, 0.9048], ["Ag", "4a", 0.0911, 0.6064, 0.5825], ["Ag", "4a", 0.1324, 0.2698, 0.7582], ["Ag", "4a", 0.2234, 0.0057, 0.9714], ["Ag", "4a", 0.2305, 0.8765, 0.5755], ["Ag", "4a", 0.2407, 0.6353, 0.7945], ["Ge", "4a", 0.1234, 0.7317, 0.2372], ["S", "4a", 0.004, 0.7274, 0.1164], ["S", "4a", 0.1139, 0.8259, 0.7549], ["S", "4a", 0.1204, 0.2709, -0.0056], ["S", "4a", 0.1217, 0.4942, 0.3631], ["S", "4a", 0.1276, 0.9727, 0.3612], ["S", "4a", 0.2402, 0.7286, 0.1125]], "relaxed_in": "r²SCAN", "starting_structure": "a measured one from the Crystallography Open Database"}, "notes_on_the_results": {"notes": ["The share at long range is the inverse of the electronic permittivity, which by perturbation theory in r²SCAN is 7.97, the mean of the principal values 7.69, 7.95 and 8.29.", "The inverse range, μ = 1.31 Å⁻¹, is fitted to the screening, as calculated at 2736 wavevectors in the random-phase approximation on r²SCAN's bands.", "Band gap in DD-RSH-CAM, with spin–orbit coupling: 1.75 eV, direct, at Γ. Without the coupling the band gap is 1.76 eV."]}, "run_times": {"this_calculation": ["r²SCAN DFPT permittivity and Born charges with their ground state (60 atoms, 24 k-points, 90-point k-mesh for the density and further k-points of its own for the field's response): 38 min on 32 vCPUs (Intel Xeon).", "RPA@r²SCAN dielectric matrix at one q-point with its ground state (60 atoms, 2 k-points, 5,038 empty bands, 100 eV screening cutoff): 12 min on 16 vCPUs (AMD EPYC).", "DD-RSH-CAM single point (60 atoms, 4 k-points): 12 min on 32 vCPUs (Intel Xeon).", "r²SCAN+SOC single point with band energies (60 atoms, 12 k-points, with a search for the band edges over many further k-points): 3.9 min on 16 vCPUs (AMD EPYC).", "DD-RSH-CAM+SOC single point (60 atoms, 4 k-points): 4.9 h on 32 vCPUs (AMD EPYC).", "Together these used 187 vCPU-hours."]}}